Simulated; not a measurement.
{"material": "amorphous Sn₅₂Ga₄₀Al₈ oxide", "family": "amorphous oxide semiconductors", "design": {"base": "Sn", "second": "Ga", "second_percent": 40, "third": "Al", "third_percent": 8, "fourth": null, "fourth_percent": 0}, "nominal_atomic_percent": {"Al": 2.9, "Ga": 14.49, "O": 63.77, "Sn": 18.84}, "method": "One cell of this glass, which learned potentials quenched from the melt and DFT then relaxed. One cell's values scatter about the glass's. Springs kept the hot anions from pairing. So fast a quench leaves more disorder than a real glass has, and the composition may really crystallise or unmix. VASP then calculated the cells in r²SCAN+rVV10 at one k-point, without spin. A cell counts as relaxed if no force is over 0.15 eV/Å. A learned potential proposes how the ions follow a strain or a field, and directions in which it slides are pinned. That can leave one cell's modulus a fifth too high. The moduli are Voigt's averages, an upper bound. Neighbours are counted within 1.32 times the cation's usual distance to its three nearest anions, and their means are over the cations. The mean bond length averages each kind of bond's median. The formation energy is from the elements' crystals and molecules, whose runs had their own cutoff and k-meshes, with no correction. The electrons' responses are plain r²SCAN's. The spectrum is of independent electrons on a finer mesh, with the empty bands raised by HSE06's shift. Tauc's line is fitted where α is 30,000 to 200,000 per cm, and no gap is given where it ends well below the cells' lowest transitions. The index is at 633 nm, from ε∞ in a finite field, with that spectrum's dispersion.", "check_against_measurements": {"summary": "Against measurements on dense films and bulk glasses of oxides and oxynitrides, this method's mean error, and its root-mean-square error in a change, were: density 1% low and 5% (45 cases); Young's modulus 18% low and 21% (29 cases); index 1% high and 3% (34 cases); dielectric constant κ 3% low and 37% (76 cases); Tauc gap 13% low and 23% (31 cases, and 1 with no value). Over amorphous materials of all sorts, they were 1% high and 2% for 50 bond lengths, and 1% high and 13% for 53 coordination numbers. No formation energy or thermal conductivity was compared.", "properties": {"density": {"bar": "met", "least_change_taken_as_resolved": "12%"}, "Young's modulus": {"bar": "missed, with an error in a change of 21% (23% among films), against a bar of 11% and 64% for predicting no change", "least_change_taken_as_resolved": "26%"}, "refractive index": {"bar": "missed, with an error in a change of 4.1% among films, against a bar of 3.5% and 19% for predicting no change", "least_change_taken_as_resolved": "7%"}, "dielectric constant κ": {"bar": "missed, with an error in a change of 37% (45% among films), against a bar of 15% and 90% for predicting no change", "least_change_taken_as_resolved": "57%"}, "mean bond length": {"bar": "missed, with an error in a change of 2.7% among films, against a bar of 2% and 22% for predicting no change", "least_change_taken_as_resolved": "4%"}, "mean coordination number": {"bar": "missed, with an error in a change of 13% (15% among films), against a bar of 10% and 69% for predicting no change", "least_change_taken_as_resolved": "17%"}}}, "atoms_in_the_cell": {"Al": 3, "Ga": 15, "O": 65, "Sn": 19}, "density_g_per_cm3": 5.696, "youngs_modulus_gpa": 117.661, "mean_coordination": 5.162, "mean_bond_length_angstrom": 1.982, "formation_energy_ev_per_atom": -1.924, "bulk_modulus_gpa": 112.011, "shear_modulus_gpa": 44.403, "failures": [], "structure_from_the_learned_potential": {"cubic_cell_side_angstrom": 10.897, "positions_angstrom": {"Al": [[8.324, 2.691, 8.553], [2.746, 7.786, 6.43], [3.135, 5.285, 1.035]], "Ga": [[5.374, 9.393, 2.526], [2.404, 9.097, 3.939], [3.282, 5.876, 3.985], [9.59, 3.07, 0.204], [1.352, 3.378, 10.002], [1.857, 10.037, 8.385], [2.859, 4.984, 7.899], [5.131, 2.833, 2.411], [5.909, 4.379, 7.45], [3.648, 1.857, 7.695], [0.283, 7.29, 0.867], [8.492, 2.445, 3.332], [8.665, 7.097, 2.284], [4.07, 2.411, 10.472], [8.098, 9.141, 10.45]], "O": [[2.205, 5.389, 2.539], [4.816, 8.674, 9.099], [9.127, 9.559, 5.681], [6.554, 2.693, 3.604], [4.729, 4.592, 1.911], [10.862, 2.129, 10.167], [9.551, 6.636, 8.544], [7.074, 7.861, 6.785], [7.62, 6.345, 3.748], [2.308, 9.501, 5.816], [6.978, 2.897, 7.442], [8.738, 4.056, 9.705], [1.169, 4.705, 8.66], [2.045, 2.471, 6.533], [6.631, 5.502, 8.694], [0.583, 9.446, 3.813], [3.991, 6.15, 8.818], [5.73, 2.325, 0.73], [7.254, 7.709, 9.637], [3.253, 9.325, 10.788], [4.575, 7.317, 6.441], [1.734, 6.498, 0.06], [8.419, 2.833, 5.239], [7.647, 5.711, 1.07], [0.44, 10.846, 7.542], [4.22, 3.806, 7.712], [1.998, 6.098, 6.682], [9.011, 9.644, 8.824], [4.884, 6.707, 3.499], [0.164, 0.92, 5.004], [9.405, 6.56, 5.889], [2.516, 7.388, 4.607], [8.861, 8.869, 2.93], [9.342, 7.513, 0.325], [9.691, 1.935, 7.72], [3.454, 10.854, 8.075], [3.671, 0.76, 0.359], [0.741, 0.727, 1.856], [0.095, 8.173, 6.932], [10.224, 4.29, 6.411], [9.364, 4.159, 3.359], [1.026, 3.475, 4.275], [5.112, 1.608, 9.089], [6.492, 10.305, 10.54], [3.8, 4.545, 5.03], [2.577, 2.258, 9.19], [6.985, 0.236, 5.697], [2.906, 3.82, 0.139], [6.113, 8.949, 4.257], [10.484, 6.456, 2.416], [6.412, 8.159, 1.59], [8.458, 2.394, 1.455], [4.21, 6.626, 0.57], [8.31, 1.464, 9.828], [4.526, 1.901, 5.923], [3.512, 9.675, 2.619], [8.978, 10.459, 0.603], [0.093, 4.139, 0.806], [3.609, 2.102, 3.065], [6.524, 10.879, 2.47], [6.6, 5.175, 5.86], [0.729, 8.987, 1.316], [9.001, 0.62, 3.362], [2.309, 8.254, 8.215], [0.945, 10.459, 9.974]], "Sn": [[7.762, 10.134, 4.198], [0.348, 4.575, 2.741], [8.276, 6.019, 10.013], [0.246, 9.957, 5.727], [6.113, 7.098, 5.056], [0.071, 6.004, 7.224], [10.271, 10.236, 2.293], [4.66, 10.584, 9.71], [5.749, 7.265, 8.21], [2.063, 10.565, 0.875], [0.027, 2.446, 6.154], [5.819, 6.276, 1.731], [10.152, 0.456, 9.194], [2.958, 2.797, 4.761], [7.257, 0.912, 0.722], [8.991, 8.26, 7.242], [8.569, 4.933, 5.114], [6.492, 2.063, 5.575], [3.166, 7.567, 9.944]]}}, "structure_relaxed_by_dft": {"cubic_cell_side_angstrom": 10.883, "positions_angstrom": {"Al": [[8.295, 2.677, 8.544], [2.744, 7.768, 6.419], [3.136, 5.29, 1.034]], "Ga": [[5.384, 9.382, 2.513], [2.409, 9.091, 3.932], [3.28, 5.864, 3.987], [9.572, 3.066, 0.203], [1.342, 3.382, 10.008], [1.855, 10.008, 8.367], [2.848, 4.965, 7.879], [5.115, 2.826, 2.411], [5.891, 4.37, 7.436], [3.633, 1.847, 7.681], [0.286, 7.286, 0.862], [8.485, 2.449, 3.335], [8.644, 7.11, 2.273], [4.068, 2.414, 10.455], [8.081, 9.118, 10.456]], "O": [[2.201, 5.393, 2.533], [4.814, 8.672, 9.058], [9.117, 9.566, 5.688], [6.54, 2.696, 3.612], [4.717, 4.591, 1.921], [10.843, 2.112, 10.16], [9.53, 6.619, 8.531], [7.071, 7.852, 6.773], [7.601, 6.334, 3.73], [2.312, 9.49, 5.823], [6.961, 2.885, 7.427], [8.725, 4.045, 9.683], [1.152, 4.719, 8.659], [2.022, 2.489, 6.54], [6.627, 5.486, 8.685], [0.582, 9.438, 3.81], [3.999, 6.131, 8.804], [5.728, 2.337, 0.724], [7.232, 7.693, 9.62], [3.25, 9.314, 10.759], [4.569, 7.295, 6.425], [1.745, 6.485, 0.065], [8.419, 2.829, 5.241], [7.639, 5.69, 1.053], [0.432, 10.835, 7.533], [4.209, 3.784, 7.708], [1.992, 6.075, 6.647], [8.99, 9.625, 8.817], [4.875, 6.718, 3.491], [0.2, 0.926, 4.989], [9.403, 6.562, 5.866], [2.506, 7.38, 4.601], [8.858, 8.87, 2.936], [9.323, 7.515, 0.318], [9.66, 1.918, 7.715], [3.449, 10.837, 8.055], [3.684, 0.758, 0.365], [0.75, 0.747, 1.854], [0.105, 8.163, 6.933], [10.203, 4.29, 6.419], [9.35, 4.17, 3.349], [1.016, 3.492, 4.268], [5.118, 1.594, 9.069], [6.476, 10.28, 10.544], [3.818, 4.516, 5.014], [2.565, 2.255, 9.185], [6.97, 0.235, 5.705], [2.909, 3.823, 0.147], [6.118, 8.942, 4.251], [10.468, 6.457, 2.414], [6.448, 8.138, 1.585], [8.443, 2.393, 1.46], [4.224, 6.626, 0.57], [8.279, 1.452, 9.814], [4.504, 1.878, 5.907], [3.518, 9.658, 2.599], [8.976, 10.455, 0.604], [0.103, 4.134, 0.798], [3.585, 2.086, 3.062], [6.523, 10.88, 2.468], [6.598, 5.171, 5.849], [0.738, 8.985, 1.316], [9.004, 0.628, 3.373], [2.304, 8.215, 8.205], [0.947, 10.444, 9.964]], "Sn": [[7.763, 10.128, 4.204], [0.347, 4.586, 2.732], [8.253, 6.004, 9.992], [0.251, 9.948, 5.721], [6.11, 7.092, 5.045], [0.074, 5.998, 7.224], [10.266, 10.24, 2.292], [4.658, 10.568, 9.69], [5.744, 7.251, 8.191], [2.069, 10.559, 0.873], [0.002, 2.438, 6.154], [5.824, 6.259, 1.741], [10.133, 0.442, 9.19], [2.934, 2.784, 4.76], [7.243, 0.916, 0.72], [8.986, 8.254, 7.236], [8.56, 4.931, 5.104], [6.472, 2.06, 5.573], [3.175, 7.55, 9.932]]}}, "run_times": ["melt and quench on the learned potential PET-MAD-S 1.6 (with VASP's single points, to correct its pressure), 6 runs (97 to 102 atoms): 2,787 to 5,538 s each on 16 vCPUs (AMD EPYC, Intel Xeon).", "r²SCAN+rVV10 relaxation in VASP, 6 runs (97 to 102 atoms): 638 to 2,354 s each on 16 vCPUs (AMD EPYC, Intel Xeon).", "r²SCAN response to a field in VASP, 4 runs (97 to 102 atoms): 1,794 to 4,688 s each on 16 vCPUs (AMD EPYC, Intel Xeon).", "r²SCAN+rVV10 force constants in VASP, 4 runs (97 to 102 atoms): 1,449 to 2,268 s each on 16 vCPUs (AMD EPYC).", "r²SCAN+rVV10 elastic constants in VASP, 6 runs (97 to 102 atoms): 1,502 to 4,438 s each on 16 vCPUs (AMD EPYC, Intel Xeon).", "HSE06 levels in VASP, 4 runs (97 to 102 atoms): 330 to 395 s each on 16 vCPUs (AMD EPYC, Intel Xeon).", "r²SCAN optical spectrum in VASP, 4 runs (97 to 102 atoms): 1,731 to 2,793 s each on 16 vCPUs (AMD EPYC, Intel Xeon)."]}